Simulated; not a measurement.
{"formula": "Cs2VTe2Se", "space_group": "C2/m", "property": "relaxed structure and formation energy", "method": {"name": "r²SCAN+rVV10", "program": "dft"}, "notes": ["A learned potential took the relaxation's first steps, and DFT finished it. No distortion of lower symmetry was looked for, except any that an order of spins or orbitals brings, so the crystal may be unstable against one.", "The values with spin–orbit coupling rest on a further run, with no atom moved and the spins started along c. All the others leave it out.", "The hull is built from a list of measured and predicted phases of these elements, in the same method. Most of those were relaxed by a learned potential and then loosely by DFT, which in a few left the potential's cell as it was.", "In our tests the cohesive energies of 22 transition metals missed by 0.4 eV per atom on average, and a compound carries its elements' errors in proportion.", "A label such as Cs1 counts that element's sites, in the structure's order.", "The formation energy is relative to bcc Cs, bcc V, trigonal Te and trigonal Se.", "Our list of phases has no other structure of this formula, so none was compared.", "Its gap is called direct or indirect in the zone of the magnetic cell, which is twice as large as the crystal's primitive cell and folds its bands.", "Without a U, the gap in r²SCAN+rVV10 of a compound with moments on an open d shell can be several times too narrow.", "r²SCAN+rVV10 can choose the wrong magnetic order, or give one to a crystal that really has none."], "structure": {"cell": {"a": 14.883, "b": 7.695, "c": 10.801, "beta": 126.41}, "sites": [["Cs", "4i", 0.0844, 0, 0.3457], ["Cs", "4i", 0.2773, 0, 0.1732], ["V", "4i", 0.4037, 0, 0.846], ["Te", "4i", 0.2083, 0, 0.7687], ["Te", "4i", 0.4047, 0, 0.6156], ["Se", "4g", 0, 0.2536, 0]], "relaxed_in": "r²SCAN+rVV10", "before_relaxation": {"source": "a calculated one from the Open Quantum Materials Database", "space_group": "C2/m", "cell": {"a": 15.548, "b": 7.824, "c": 11.103, "beta": 127.7}, "sites": [["Cs", "4i", 0.0816, 0, 0.3466], ["Cs", "4i", 0.2972, 0, 0.1853], ["V", "4i", 0.4037, 0, 0.8507], ["Te", "4i", 0.2147, 0, 0.7768], ["Te", "4i", 0.3951, 0, 0.6175], ["Se", "4g", 0, 0.2566, 0]]}}, "values": {"formation_energy_eV_per_atom": -1.053, "energy_above_hull_meV_per_atom": 37, "cohesive_energy_eV_per_atom": 3.42, "band_gap_eV": 0.8, "gap_is_direct": true, "least_direct_gap_eV": 0.8, "density_g_per_cm3": 4.34, "volume_Å3_per_atom": 41.47, "magnetic_order": "antiferromagnetic", "kind_of_order_is_decided_in_this_method": true, "net_moment_μB_per_formula_unit": 0.0, "formation_energy_with_spin_orbit_eV_per_atom": -1.051, "band_gap_with_spin_orbit_eV": 0.8, "dimensions_of_bonding": 3, "is_polar": false, "nearest_neighbours_Å": {"V–Se": 2.36, "V–Te": 2.5, "Cs–Se": 3.71, "Cs–Te": 3.76}, "neighbours": {"Cs1": "2 Se at 3.71 Å and 5 Te at 3.76 to 3.86 Å", "Cs2": "5 Te (2 at 3.85, 2 at 3.88 and 1 at 3.96 Å) and 2 Se at 3.89 Å", "V": "2 Se at 2.36 Å, 2 Te at 2.50 Å and 1 V at 2.82 Å [VSe₂Te₂ tetrahedron]", "Te1": "1 V at 2.50 Å and 5 Cs at 3.76 to 3.88 Å", "Te2": "1 V at 2.50 Å and 5 Cs at 3.84 to 3.96 Å", "Se": "2 V at 2.36 Å (73° apart) and 4 Cs (2 at 3.71 and 2 at 3.89 Å)"}, "lowest_mixture_of_other_formulas": [{"formula": "Cs2Te2", "space_group": "Pbam", "share_of_atoms": 0.667, "formation_energy_eV_per_atom": -1.103, "structure_is_from": "the Materials Project"}, {"formula": "VSe", "space_group": "P6_3/mmc", "share_of_atoms": 0.333, "formation_energy_eV_per_atom": -1.064, "structure_is_from": "the Materials Project"}], "energy_above_that_mixture_meV_per_atom": 37}, "notes_on_the_results": {"notes": ["Through its 2 Te and 2 Se, V shares an edge with 1 V. That count leaves out Cs."], "on_the_method": {"known_error": "On compounds with a large volume per atom in our tests, it missed measured formation enthalpies by 0.06 eV per atom and volumes by 1.7% on average. Its competing phases and elements may have used any of our builds. Put on one zero, their energies agreed within 0.13 meV per atom in nine of ten, but about one magnetic run in fifty ended in another state."}}, "run_times": {"relaxation_and_ground_state": ["The learned potential PET-OMat, first guess at the structure, which DFT may not use (12 atoms): 10 s on 4 vCPUs (AMD EPYC).", "r²SCAN+rVV10 single point (12 atoms, 18 k-points, spin-polarised): 34 s on 4 vCPUs (Intel Xeon).", "r²SCAN+rVV10 single point, 25 runs: from 7 s to 84 s (both of those: 12 atoms, 100 k-points, spin-polarised, light settings) on 16 vCPUs, summing to 13 min.", "r²SCAN+rVV10 relaxation, 7 runs: from 17 s (12 atoms, 108 k-points, 2 steps) to 2.7 min (24 atoms, 54 k-points, spin-polarised, 2 steps) on 16 vCPUs (Intel Xeon), summing to 8.0 min.", "r²SCAN+rVV10 single point with band energies, 3 runs (24 atoms, spin-polarised): from 43 s (54 k-points, bands at 29 k-points) to 6.2 min (54 k-points, bands at 116 k-points) on 16 vCPUs, summing to 7.9 min.", "r²SCAN+rVV10+SOC single point with band energies (24 atoms, 18 k-points, bands at 13 k-points): 4.2 min on 16 vCPUs (Intel Xeon).", "Together these used 8.8 vCPU-hours."]}}